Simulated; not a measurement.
{"title": "A matched pair for the selective deposition of Ru: Ru(dmbd)(CO)₃, with no inhibitor, on Ru(0001) and on La₂O₃", "precursor": "Ru(dmbd)(CO)₃ [tricarbonyl(2,3-dimethylbutadiene)ruthenium]", "co-reactant": "H₂ [hydrogen]", "series": ["Selective deposition: each precursor, with no inhibitor, on two surfaces. The first is bare Ru(0001), and the second is hydroxylated hexagonal La₂O₃(0001), with 10.0 OH per nm²", "Selective deposition: Ru(dmbd)(CO)₃ [tricarbonyl(2,3-dimethylbutadiene)ruthenium], with no inhibitor, on two surfaces. The first is bare Ru(0001), and the second is each member in turn"], "method": "Plane-wave PAW DFT, on periodic slabs. Learned potentials quenched any glass and proposed the poses and paths, and r²SCAN+rVV10 refined the lowest, so it gives the structures, bond lengths and charges. The other functionals' energies are single points on those structures, with hybrids only where the slab has a gap. A lower pose or path may exist, and only a few sorts of first reaction were searched.", "known_errors": "Such calculations failed our test of whether they predict a measured selectivity. A kinetic rule, which we fixed beforehand, turned their energies into a call of growth on one surface, on the other, or with no selectivity. It was right for 22 of 50 published cases (44%), where always saying “no selectivity” is right for 25. Of the 25 selective cases it got 6 and had 3 backwards, and it called 9 of the other 25 selective. Where all the functionals agreed it was right for 19 of 38. On 24 further cases it got 11, as does that same guess. This tests the slabs, the energies and that rule together, and says nothing of any one energy's accuracy. The simpler comparisons of rates that are given here weren't tested themselves, and neither they nor the methods' agreement should be read as a forecast of whether or where a film grows. Each surface is one small, ideal patch, which is taken to stay as it is. A rate is that of the most reactive site that was found, however scarce, so a face with few such sites can seem as reactive as one with many. Steps, grain boundaries, dirt, later reactions, the precursor's decomposition in the gas and the growth of nuclei are left out, so a ratio of first steps' rates isn't a film's selectivity. This method's transition states missed our check against measurements: r²SCAN+rVV10 put 18 of 19, mostly of small molecules on silicon and metals, lower against the gas than experiments do, and was off by 0.38 eV on average (76% of their mean size, or 3.7 decades in a rate at 250 °C), and rev-vdW-DF2 by 0.30 eV (59%). A second check judged r²SCAN+rVV10's mean errors by pass marks that we fixed beforehand. Its measurements are mostly of small molecules, and its desorptions mostly of weakly bound ones, near 200 K. The 55 free-energy barriers to desorption from metals were 22% off, mostly too high, which passes, but is no better than guessing one value for all (rev-vdW-DF2 was 30% off, mostly too low, and misses). Without Au and Ag r²SCAN+rVV10's error is 32%, which would miss. The 31 on bare oxides and graphite were 18% off, which passes (rev-vdW-DF2 was 29% off, and misses). The 20 prefactors of desorption were 1.5 decades off, mostly too high, which only just passes, but is no better than guessing one value for all. The 16 free-energy barriers to a first reaction on metals were 26% off, mostly too low, which misses (rev-vdW-DF2 was 26% off, mostly too low, and misses). The 14 free-energy barriers to a layer's decomposition on metals were 51% off, mostly too high, which misses, and is no better than guessing one value for all (rev-vdW-DF2 was 50% off, and misses). The worst was four times too high, in a perfect layer that left its fragments no free site, and 3 more layers gave no value. The 10 chances that a precursor reacts at a collision were 4.2 decades off, too high in 8, which misses, and is no better than guessing one value for all (rev-vdW-DF2 was 4.0 decades off, too high in 8, and misses). About half of those references are our estimates from the dose that saturates a face, whereas the calculation is for its best site. The 12 chances that H₂ or CH₄ reacts at a collision with a metal were 1.6 decades off, too high in 12, which passes (rev-vdW-DF2 was 1.0 decades off, too high in 10, and passes). The 43 full layers' densities were 27% off, which misses. On metals the outcome was right for 42 of 43 molecules that react on heating, and 18 of 27 that leave whole, which misses. Another 5 of its slowest cases hadn't ended. No rate was checked for a precursor of Mo, Ru or Hf, on a native oxide, or for any precursor on a layer. The La₂O₃ slab isn't in its lowest form. The values here count from the slab as it was prepared, unless they say otherwise. We didn't test whether a state has taken a lower form.", "definitions": "Energies are electronic ones, in eV, with no zero-point term. A binding energy, a top and a reaction energy count from the surface and the molecule apart, and are negative where they lie lower. A reaction's top is its highest saddle, or what stands in for one, and its products may lie higher still. Its barrier is that top above the whole molecule's bound state, as it's given. No barrier was searched between that state and the gas or a path's start, so the desorption barrier is taken as the binding's size. A reaction's values are those of the site where its path was followed, and its product may lie lower at another. A table of the fastest reaction's rates takes each method's own fastest at each temperature. A star marks what is bound to the surface, and ·H a molecule or ligand that has taken up a hydrogen.", "rates": {"about": "Rates are by transition-state theory, from each named method's energies on r²SCAN+rVV10's structures, with a value for each temperature. The spread is the range of the methods' logarithms. rev-vdW-DF2 and optB88-vdW are close kin, so their agreement shows little. Gases are ideal, with their translation, rigid rotation, symmetry number and spin. Calculated vibrations are r²SCAN+rVV10's harmonic ones, of the whole molecule and of the surface's light atoms that it engages. A small imaginary one counts as real, and any under 50 cm⁻¹ is raised to that. Estimated vibrations come from a rule of ours, which turns a gas's rigid motions into soft vibrations and is fitted to calculated ones, so their prefactors are only typical ones. On 919 calculated states, most of them outside that fit, it misses the free energy's thermal part by 12% on average (about 13-fold in a rate at 280 °C), and by far more with bulky ligands, so it's shifted to match a like calculated state where there is one. Every site is taken to cover 0.2 nm², to match the calculated one, to ignore its neighbours and to trap each molecule that strikes it while it's empty. Desorption follows from that by detailed balance. “At once” marks a constant over kT/h, about 10¹³ s⁻¹, where this theory fails and no spread is given. A reaction's rate is how fast an unreacted site is converted for good, if that were its only reaction. A product can fall back until its by-product leaves, or until a further step uses it up, which is assumed to take a second. Only the time that a site spends unreacted is counted, so a rate can exceed that step's. A reaction with no barrier, whose product lies below the bound molecule, is taken straight from the gas, with no wait as that molecule, so its rate is an upper limit. An H atom that splits off an arriving molecule on a metal is assumed not to return. The rate includes the wait for a molecule, so it can't exceed the collisions, and methods that all reach that limit may still differ on the barrier. Tunnelling, other conformers and a weakly bound molecule's free gliding are left out, so the spread isn't the whole error. These are single steps on an ideal face, and not rates of growth.", "celsius": [150, 250, 350], "pressures_Pa": {"precursor": 10, "co-reactant": 100}}, "surfaces": {"Ru(0001)": {"is": "bare Ru(0001)", "work_function_eV": {"r²SCAN+rVV10": 5.15}}, "La₂O₃": {"is": "hydroxylated hexagonal La₂O₃(0001), with 10.0 OH per nm²", "note": "The ending has many forms. This is the lowest that a search found in this cell, and an adsorbate may bring about a lower one.", "slab's_band_edges_from_the_vacuum_eV": {"r²SCAN+rVV10": {"highest_filled": -4.61, "lowest_empty": -0.85}, "HSE06-D3(BJ)": {"highest_filled": -5.22, "lowest_empty": -0.83}}}}, "precursor_on_the_clean_surfaces": {"Ru(0001)": {"cell": "1.01 nm², 64 atoms before the gas, 3×3 k-points and 540 eV", "whole_molecule": {"held_by": "9 bonds between its C and the face's Ru, 3 bonds between its O and the face's Ru and 3 bonds between its Ru and the face's Ru", "shortest_distances_Å": {"its C to the face's Ru": 2.13, "its O to the face's Ru": 2.13, "its Ru to the face's Ru": 2.76}, "its_most_stretched_bond": "C–O, by 9%", "bader_charge_of_the_bound_molecule_e": -1.48, "binding_energy_eV": {"r²SCAN+rVV10": -4.14, "rev-vdW-DF2": -3.49, "optB88-vdW": -3.22, "spread": "0.92 eV (22%)"}, "vibrations": "calculated", "desorption": {"log10_prefactor_per_second_at_250_C": 20.8, "log10_rate_constant_per_second": {"r²SCAN+rVV10": [-28.4, -19.0, -12.6], "rev-vdW-DF2": [-20.7, -12.7, -7.4], "optB88-vdW": [-17.4, -10.1, -5.1], "spread": [11.0, 8.9, 7.5]}}}, "fastest_reaction_by_r²SCAN+rVV10_at_250_C": {"equation": "Ru(dmbd)(CO)₃ → Ru(dmbd)(CO)₂* + CO*", "doubts": ["Some of these results are doubtful; see the notes after them."], "sort": "scission of its Ru–CO bond", "bader_charge_of_the_gas's_atoms_at_its_end_e": -1.04, "vibrations": "calculated", "notes_on_the_results": {"doubts": ["No barrier was found on the path to its product, so its rate is an upper limit.", "Its reaction energy is that of a lower form of the product, to which no way was calculated."]}}, "other_reactions": [{"equation": "Ru(dmbd)(CO)₃ → C₉H₉O₃Ru* + H*, by C–H scission", "doubts": ["Some of these results are doubtful; see the notes after them."], "notes_on_the_results": {"doubts": ["In its product's settled form a further bond (Ru–C) is 43% longer than in the gas, and so has all but parted.", "Its reaction energy is that of a lower form of the product, to which no way was calculated."]}}]}, "La₂O₃": {"cell": "1.20 nm², 108 atoms before the gas, 1×1 k-points and 540 eV", "doubts": ["Some of these results are doubtful; see the notes after them."], "whole_molecule": {"held_by": "no bond or hydrogen bond, going by distances", "shortest_distances_Å": {"its H to the face's La": 2.98}, "bader_charge_of_the_bound_molecule_e": -0.03, "binding_energy_eV": {"r²SCAN+rVV10": -0.84, "rev-vdW-DF2": -0.64, "optB88-vdW": -0.9, "HSE06-D3(BJ)": -1.03, "ωB97M-V": -0.86, "spread": "0.39 eV (46%)"}, "vibrations": "calculated", "desorption": {"log10_prefactor_per_second_at_250_C": 18.0, "log10_rate_constant_per_second": {"r²SCAN+rVV10": [9.2, 10.9, 12.0], "rev-vdW-DF2": [11.6, 12.8, "at once"], "optB88-vdW": [8.5, 10.3, 11.5], "HSE06-D3(BJ)": [7.0, 9.1, 10.5], "ωB97M-V": [8.9, 10.7, 11.8], "spread": [4.6, 3.7, null]}}}, "fastest_reaction_by_r²SCAN+rVV10_at_250_C": {"equation": "Ru(dmbd)(CO)₃ → RuC₉H₁₀O₃*, with new covalent bonds, and then H₂O leaves to the gas, having formed from the face's own OH groups", "doubts": ["Some of these results are doubtful; see the notes after them."], "sort": "a reaction in which the face's O–H bond parts", "lengths_at_its_top_Å": {"O–H, parting": 1.0, "C–O, forming": 1.94}, "barrier_eV": {"r²SCAN+rVV10": 0.56, "rev-vdW-DF2": 0.56, "optB88-vdW": 0.58, "HSE06-D3(BJ)": 0.7, "ωB97M-V": 0.76, "spread": "0.20 eV (36%)"}, "reaction_energy_with_the_by_product_in_the_gas_eV": {"r²SCAN+rVV10": -0.09, "rev-vdW-DF2": 0.03, "optB88-vdW": -0.1, "HSE06-D3(BJ)": -0.32, "ωB97M-V": 0.14, "spread": "0.46 eV"}, "desorption_barrier_of_the_by_product_eV": {"r²SCAN+rVV10": 1.23, "rev-vdW-DF2": 1.06, "optB88-vdW": 1.11, "HSE06-D3(BJ)": 1.12, "ωB97M-V": 1.17, "spread": "0.17 eV (14%)"}, "vibrations": "calculated", "log10_prefactor_per_second_at_250_C": 11.5, "notes_on_the_results": {"doubts": ["Its by-product was taken away and the rest relaxed. A short scan of any bond that held it met nothing harder than the reaction itself, but no saddle was searched for, so the rate is an upper limit."]}}, "other_reactions": [{"equation": "Ru(dmbd)(CO)₃ → Ru(dmbd)(CO)₂* + CO", "doubts": ["Some of these results are doubtful; see the notes after them."], "r²SCAN+rVV10": {"reaction_energy_with_the_by_product_in_the_gas_eV": 0.05}, "notes_on_the_results": {"doubts": ["Another proposed path, which might be lower, came to nothing in DFT."]}}, {"equation": "O–H* + Ru(dmbd)(CO)₃ → O–Ru(CO)₃(dmbd·H)*", "doubts": ["Some of these results are doubtful; see the notes after them."], "notes_on_the_results": {"doubts": ["At 250 °C its product mostly falls back.", "Another proposed path, which might be lower, came to nothing in DFT."]}}], "notes_on_the_results": {"doubts": ["D3's coefficients for Ru switch near these structures, by a step of about 0.10 eV for each such atom, so HSE06-D3(BJ)'s values are less sure."]}}}, "co_reactant_on_the_clean_surface": {"Ru(0001)": {"cell": "1.01 nm², 64 atoms before the gas, 3×3 k-points and 510 eV", "doubts": ["Some of these results are doubtful; see the notes after them."], "whole_molecule": {"held_by": "2 bonds between its H and the face's Ru", "shortest_distances_Å": {"its H to the face's Ru": 1.7}, "its_most_stretched_bond": "H–H, by 28%", "bader_charge_of_the_bound_molecule_e": -0.07, "binding_energy_eV": {"r²SCAN+rVV10": -0.68, "rev-vdW-DF2": -0.51, "optB88-vdW": -0.43, "spread": "0.25 eV (37%)"}, "vibrations": "calculated", "desorption": {"log10_prefactor_per_second_at_250_C": 14.7, "log10_rate_constant_per_second": {"r²SCAN+rVV10": [7.1, 8.5, 9.5], "rev-vdW-DF2": [9.1, 10.2, 10.9], "optB88-vdW": [10.1, 11.0, 11.6], "spread": [3.0, 2.5, 2.1]}}}, "fastest_reaction_by_r²SCAN+rVV10_at_250_C": {"equation": "H₂ → H* + H*", "doubts": ["Some of these results are doubtful; see the notes after them."], "sort": "scission of its H–H bond", "lengths_at_its_top_Å": {"H–H, parting": 1.17}, "bader_charge_of_the_gas's_atoms_at_its_end_e": -0.56, "barrier_eV": {"r²SCAN+rVV10": 0.02, "rev-vdW-DF2": 0.03, "optB88-vdW": 0.04, "spread": "0.02 eV"}, "top_eV": {"r²SCAN+rVV10": -0.66, "rev-vdW-DF2": -0.48, "optB88-vdW": -0.38, "spread": "0.28 eV (42%)"}, "reaction_energy_eV": {"r²SCAN+rVV10": -1.38, "rev-vdW-DF2": -1.17, "optB88-vdW": -1.04, "spread": "0.34 eV (25%)"}, "vibrations": "calculated", "notes_on_the_results": {"doubts": ["By r²SCAN+rVV10 at 250 °C its H could return within a second, so its rate holds only if that H is carried off."]}}, "log10_rate_of_the_fastest_reaction_per_site_per_second": {"r²SCAN+rVV10": [6.3, 6.2, 6.2], "rev-vdW-DF2": [6.3, 6.2, 6.2], "optB88-vdW": [6.3, 6.2, 6.2], "spread": [0.0, 0.0, 0.0]}, "notes_on_the_results": {"doubts": ["The bound molecule has a bond far longer than in the gas (H–H, by 28%), so it's only loosely called whole."]}}}, "comparison": {"about": "These are calculated steps on ideal slabs, and no forecast of whether or where a film grows, even where the methods agree. A rule that we built on such steps called 22 of 50 published cases of selective deposition rightly (44%), where always saying “no selectivity” gets 25. What follows comes from the same states as the rates above. The precursor's uptake is how often an empty site gains it for at least a second. Where the bound molecule stays that long, every collision is assumed to count, less any that a calculated saddle before that state turns back. Otherwise it's the collisions times the chance of its likeliest reaction that leaves its central atom there. It has a range where a product can fall back or carry that atom off, or where the whole molecule, if it ignored its neighbours, would fill most sites but leaves within a second, as the further step that uses that state up takes a second or no time. Where r²SCAN+rVV10 has a by-product leave within that second, its calculated exit is the further step, and gives no range.", "log10_of_the_precursor's_uptake_on_Ru(0001)_over_that_on_La₂O₃": {"r²SCAN+rVV10": [4.1, 4.5, 4.8], "rev-vdW-DF2": [6.4, 6.4, 6.4], "optB88-vdW": [3.6, 4.1, 4.5], "spread": [2.8, 2.3, 1.9]}, "at_250_C": "By r²SCAN+rVV10, on Ru(0001) the precursor binds by 4.1 eV and stays, and is assumed to be taken up at every collision, which is an upper limit, as any barrier on its way in is left out. On La₂O₃ the precursor is taken up by reacting (Ru(dmbd)(CO)₃ → RuC₉H₁₀O₃*, with new covalent bonds, and then H₂O leaves to the gas, having formed from the face's own OH groups), at about 10^0 s⁻¹. On La₂O₃ part of that reaction's way has no calculated top, so the rate may be too high. Its calculated uptake is at least tenfold faster on Ru(0001) by all 3 methods. It's over 1 s⁻¹ on both by optB88-vdW."}}